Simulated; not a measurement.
{"material": "Pt on GaN(0001)", "family": "contacts to nitride semiconductors", "design": {"semiconductor": "GaN", "face": "(0001)", "contact": "Pt"}, "name": "Pt on GaN(0001)", "semiconductor": "GaN", "semiconductor_face": "(0001)", "contact": "Pt", "contact_structure": "fcc", "contact_space_group": "Fm-3m", "spin": "none, so any magnetic order is left out", "terminating_element": null, "segregated_element": null, "method": "Periodic cells of alternating semiconductor and contact, each with two interfaces and its own orientation of the contact, which takes the strain. The learned potential PET-MAD chose each cell's endings and arrangement. Our DFT code then relaxed all but the semiconductor's middle in r²SCAN (PAW, 480 eV). A barrier joins r²SCAN's Fermi level to the bulk's HSE06 band edges through the electrostatic potential in that middle, with spin–orbit coupling in the valence edge. It is the named face's, and the interface energy is the mean of that face's and the opposite one's. The interface energy is against the bulk semiconductor and the strained contact, whose strain energy is the learned potential's, at the chemical potentials given, and against the pure element for any added atoms. A relaxation has settled once its forces are under 0.12 eV/Å and the next step promises under 0.03 eV, or once they are under 0.35 eV/Å and two steps have gained under 0.03 eV.", "check_against_measurements": {"summary": "This method failed its comparison with measurements on such contacts. Against published electron barriers of 13 contacts on GaN and AlN, it was 1.16 eV off (root mean square), though studies of n-type and p-type layers differ by more than that among themselves. Within one study, the difference between two contacts was 1.00 eV off, which is worse than the 0.42 eV of predicting none. AlGaN₂, BN, most compounds and interface energies are unchecked. That comparison came before the search was made to favour stoichiometric faces, and a rerun of most of its cases was still worse than predicting none. The calculated gaps of GaN and AlN are 3.15 and 5.61 eV, against a measured 3.43 (Liu et al., MRS Proceedings) and 6.02 (Physical Review B 82, 075208, 2010). So these values are this method's, and aren't known to be a real contact's.", "properties": {}}, "notes": ["on this polar face the barrier is rough, as the potential's slope in the semiconductor's middle is followed in a straight line to the face", "every interface is clean and at 0 K; the search lets the outer 3 to 4 Å of each crystal mix, which for a reactive metal can take up most or all of the contact, as that may be only 11 Å thick", "the search is short and can miss the lowest arrangement, and the barriers have no image lowering or band bending", "the k-mesh is shifted to leave out the zone's centre, so states at a band's very edge aren't sampled; a negative barrier means that the Fermi level lies in the band, and its size is rough", "VASP supplied the band edges' small steps from the k-mesh to the true extrema, and the spin–orbit shift", "the search could add or remove outer atoms, so the element that meets the contact needn't be the one that usually ends this face"], "caution": "Some of these results are doubtful; see the notes after them.", "electron_barrier_eV": 1.76, "hole_barrier_eV": 1.39, "hse06_band_gap_eV": 3.15, "interface_energy_J_per_m2": -0.52, "values_are": "means over the cells", "cells_without_a_result": 0, "barrier_standard_error_eV": 0.27, "barrier_standard_error_is": "from the 0.27 eV by which such a contact's cells usually scatter", "chemical_potentials_against_the_elements_eV": {"Ga": -0.65, "N": -0.65, "Pt": 0.0}, "cells": [{"contact_face": "(111)", "contact_strains_percent": [-0.9, -0.9], "area_angstrom2": 26.4, "formula": "Ga32N27Pt22", "electron_barrier_eV": 1.76, "hole_barrier_eV": 1.39, "interface_energy_J_per_m2": -0.52, "rough_electron_barrier_at_the_opposite_face_eV": 1.12, "k_mesh": [6, 6, 1], "largest_force_eV_per_angstrom": 0.07, "relaxation_settled": true, "thickest_mixed_layer_angstrom": 2.5, "contact_atoms": 22, "contact_atoms_over_3.6_angstrom_from_the_semiconductors": 6, "structure_from_the_learned_potential": {"lattice_angstrom": [[0.0, 5.523, 0.0], [-4.783, -2.761, 0.0], [-0.039, -1.548, 39.535]], "species": ["Pt", "Pt", "Pt", "Pt", "Ga", "Pt", "Pt", "Pt", "Pt", "Ga", "Ga", "N", "N", "N", "Ga", "Ga", "Ga", "N", "N", "N", "Ga", "Ga", "Ga", "N", "N", "N", "Ga", "Ga", "Ga", "N", "N", "N", "Ga", "Ga", "Ga", "N", "N", "N", "Ga", "Ga", "Ga", "N", "N", "N", "Ga", "Ga", "Ga", "N", "N", "N", "Ga", "Ga", "Ga", "N", "N", "N", "Ga", "Ga", "Ga", "N", "N", "N", "Ga", "Ga", "Ga", "Pt", "Pt", "Pt", "Ga", "Pt", "Pt", "Pt", "Ga", "Pt", "Pt", "Pt", "Pt", "Pt", "Pt", "Pt", "Pt"], "cartesian_positions_angstrom": [[-3.145, -0.308, -17.009], [-0.74, 1.058, -16.994], [-0.743, 3.837, -16.981], [-3.152, 2.453, -16.982], [-1.527, 2.392, -14.976], [-1.54, -0.237, -14.634], [-3.942, 1.12, -14.543], [-3.923, -1.643, -14.542], [-1.683, 3.288, -12.694], [-4.76, 2.52, -12.616], [-3.162, -0.185, -12.614], [-4.773, 2.759, -10.705], [-3.186, 0.006, -10.698], [-1.587, 2.754, -10.645], [-0.006, 1.843, -10.065], [-3.169, 1.846, -10.054], [-1.587, 4.596, -10.035], [-4.775, -0.924, -8.114], [-3.19, 1.839, -8.107], [-1.592, -0.912, -8.095], [-1.59, 2.76, -7.464], [-3.189, 0.002, -7.455], [-4.778, 2.764, -7.454], [-3.188, 0.001, -5.51], [0.001, 0.0, -5.51], [-1.592, 2.76, -5.514], [0.002, 1.842, -4.866], [-1.593, -0.921, -4.868], [-3.186, 1.842, -4.867], [0.0, 1.841, -2.917], [-1.594, -0.92, -2.917], [-3.188, 1.841, -2.917], [-3.188, 0.0, -2.277], [0.0, 0.0, -2.277], [-1.594, 2.761, -2.277], [-3.188, 0.0, -0.32], [0.0, 0.0, -0.32], [-1.594, 2.761, -0.32], [0.0, 1.841, 0.32], [-1.594, -0.92, 0.32], [-3.188, 1.841, 0.32], [0.0, 1.841, 2.277], [-1.594, -0.92, 2.277], [-3.188, 1.841, 2.277], [-3.188, 0.0, 2.917], [0.0, 0.0, 2.917], [-1.594, 2.761, 2.917], [-3.19, 0.0, 4.871], [-0.002, -0.001, 4.871], [-1.595, 2.76, 4.871], [0.0, 1.84, 5.508], [-1.596, -0.921, 5.508], [-3.19, 1.842, 5.508], [-4.782, -0.92, 7.462], [-3.194, 1.842, 7.462], [-1.597, -0.925, 7.462], [-1.596, 2.755, 8.1], [-3.186, 0.004, 8.1], [-0.008, 0.002, 8.1], [-1.592, 2.736, 10.052], [-3.173, 0.016, 10.053], [-0.028, 0.006, 10.053], [-4.756, -0.914, 10.723], [-1.606, 4.571, 10.723], [-3.213, 1.863, 10.723], [-1.6, 3.936, 13.144], [-4.204, -0.599, 13.145], [-3.762, 2.172, 13.143], [-1.595, 0.92, 13.398], [-0.97, 2.407, 15.513], [-3.192, 0.707, 15.51], [-0.608, 5.157, 15.513], [-3.183, 3.679, 15.503], [-3.988, -0.488, 17.838], [-1.59, 0.908, 17.867], [-3.966, 2.289, 17.844], [-1.6, 3.682, 17.843], [-4.776, -1.857, 20.193], [-2.379, -0.486, 20.182], [-4.775, 0.896, 20.192], [-2.39, 2.274, 20.187]]}, "structure_relaxed_in_r2scan": {"lattice_angstrom": [[0.0, 5.523, 0.0], [-4.783, -2.761, 0.0], [-0.065, -1.59, 39.479]], "species": ["Pt", "Pt", "Pt", "Pt", "Ga", "Pt", "Pt", "Pt", "Pt", "Ga", "Ga", "N", "N", "N", "Ga", "Ga", "Ga", "N", "N", "N", "Ga", "Ga", "Ga", "N", "N", "N", "Ga", "Ga", "Ga", "N", "N", "N", "Ga", "Ga", "Ga", "N", "N", "N", "Ga", "Ga", "Ga", "N", "N", "N", "Ga", "Ga", "Ga", "N", "N", "N", "Ga", "Ga", "Ga", "N", "N", "N", "Ga", "Ga", "Ga", "N", "N", "N", "Ga", "Ga", "Ga", "Pt", "Pt", "Pt", "Ga", "Pt", "Pt", "Pt", "Ga", "Pt", "Pt", "Pt", "Pt", "Pt", "Pt", "Pt", "Pt"], "cartesian_positions_angstrom": [[-3.151, -0.296, -16.979], [-0.743, 1.062, -17.001], [-0.744, 3.84, -16.986], [-3.154, 2.473, -16.975], [-1.523, 2.395, -14.982], [-1.541, -0.31, -14.65], [-3.854, 1.165, -14.539], [-4.003, -1.601, -14.513], [-1.67, 3.251, -12.681], [-4.775, 2.483, -12.62], [-3.162, -0.209, -12.614], [-4.78, 2.756, -10.708], [-3.188, 0.004, -10.699], [-1.595, 2.755, -10.626], [-0.008, 1.841, -10.072], [-3.178, 1.844, -10.058], [-1.592, 4.592, -10.039], [-4.777, -0.928, -8.11], [-3.193, 1.834, -8.1], [-1.593, -0.914, -8.089], [-1.592, 2.756, -7.47], [-3.191, -0.003, -7.457], [-4.779, 2.761, -7.456], [-3.189, -0.001, -5.507], [0.002, -0.0, -5.506], [-1.593, 2.759, -5.515], [-0.001, 1.84, -4.867], [-1.594, -0.923, -4.87], [-3.187, 1.84, -4.868], [0.0, 1.841, -2.917], [-1.594, -0.92, -2.917], [-3.188, 1.841, -2.917], [-3.188, 0.0, -2.277], [0.0, 0.0, -2.277], [-1.594, 2.761, -2.277], [-3.188, 0.0, -0.32], [0.0, 0.0, -0.32], [-1.594, 2.761, -0.32], [0.0, 1.841, 0.32], [-1.594, -0.92, 0.32], [-3.188, 1.841, 0.32], [0.0, 1.841, 2.277], [-1.594, -0.92, 2.277], [-3.188, 1.841, 2.277], [-3.188, 0.0, 2.917], [0.0, 0.0, 2.917], [-1.594, 2.761, 2.917], [-3.19, 0.0, 4.866], [-0.002, -0.001, 4.866], [-1.595, 2.761, 4.866], [-0.0, 1.84, 5.511], [-1.596, -0.922, 5.511], [-3.19, 1.841, 5.511], [-4.782, -0.92, 7.46], [-3.193, 1.843, 7.46], [-1.598, -0.924, 7.459], [-1.594, 2.756, 8.106], [-3.187, 0.004, 8.106], [-0.008, -0.0, 8.106], [-1.589, 2.741, 10.056], [-3.177, 0.018, 10.058], [-0.027, 0.003, 10.056], [-4.76, -0.917, 10.728], [-1.608, 4.577, 10.736], [-3.208, 1.863, 10.733], [-1.613, 3.974, 13.165], [-4.222, -0.617, 13.149], [-3.718, 2.182, 13.15], [-1.586, 0.925, 13.362], [-0.972, 2.419, 15.495], [-3.169, 0.688, 15.482], [-0.558, 5.178, 15.486], [-3.163, 3.684, 15.637], [-3.996, -0.478, 17.828], [-1.594, 0.91, 17.836], [-3.973, 2.284, 17.844], [-1.594, 3.687, 17.821], [-4.797, -1.87, 20.169], [-2.399, -0.494, 20.153], [-4.793, 0.88, 20.15], [-2.409, 2.269, 20.165]]}}], "notes_on_the_results": {"known_limit": "This design's search didn't favour stoichiometric faces.", "notes": ["the chemical potentials given are in the middle of the range that the two crystals allow; the search could add or remove atoms at those, as if from a reservoir, and the interface energy includes what that gained; had the two crystals been their only source, with pure elements left over, the same cells would give about 0.5 J/m², or less if those elements reacted in turn", "in its cell the two crystals have mixed, so the interface isn't abrupt: the barrier there is that of the mixed layer found, and not of the contact's own crystal and face, and the interface energy includes the heat of that reaction, as far as this thin cell and short search let it go"]}, "run_times": ["structure search with the learned potential PET-MAD, 5 runs (81 to 190 atoms): 301 to 1,010 s each on 16 vCPUs (AMD EPYC).", "r²SCAN relaxation in our DFT code (81 atoms): 88 s on 16 vCPUs (AMD EPYC).", "r²SCAN single point in our DFT code (81 atoms): 182 s on 16 vCPUs (AMD EPYC)."]}